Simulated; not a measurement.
{"formula": "BaZrZnAs3", "space_group": "P2_1/m", "property": "relaxed structure and formation energy", "method": {"name": "r²SCAN+rVV10", "program": "dft"}, "notes": ["A learned potential took the relaxation's first steps, and DFT finished it. No distortion of lower symmetry was looked for, except any that an order of spins or orbitals brings, so the crystal may be unstable against one.", "The hull is built from a list of measured and predicted phases of these elements, in the same method. Most of those were relaxed by a learned potential and then loosely by DFT, which in a few left the potential's cell as it was.", "In our tests the cohesive energies of 22 transition metals missed by 0.4 eV per atom on average, and a compound carries its elements' errors in proportion.", "The states at the Fermi level are averaged over about 0.1 eV.", "A label such as As1 counts that element's sites, in the structure's order.", "Our list of phases has no other structure of this formula, so none was compared."], "values": {"formation_energy_eV_per_atom": -0.963, "energy_above_hull_meV_per_atom": 92, "cohesive_energy_eV_per_atom": 4.14, "band_gap_eV": 0.0, "states_at_fermi_level_per_eV_per_atom": 0.4, "unenhanced_sommerfeld_coefficient_mJ_per_K2_per_mol_of_atoms": 0.94, "density_g_per_cm3": 5.73, "volume_Å3_per_atom": 25.06, "magnetic_order": "none", "dimensions_of_bonding": 3, "is_polar": false, "nearest_neighbours_Å": {"Zn–As": 2.46, "Zr–As": 2.69, "Ba–As": 3.24}, "neighbours": {"Ba": "7 As at 3.24 to 3.38 Å", "Zr": "6 As at 2.69 to 2.77 Å and 2 Zn at 3.21 Å [ZrAs₆ octahedron, angles 80 to 97°]", "Zn": "4 As (1 at 2.46, 2 at 2.52 and 1 at 2.63 Å), 2 Zn at 2.79 Å and 2 Zr at 3.21 Å [ZnAs₄ tetrahedron, angles 100 to 114°]", "As1": "1 Zn at 2.46 Å, 2 Zr at 2.74 Å and 3 Ba (2 at 3.31 and 1 at 3.34 Å)", "As2": "3 Zr (1 at 2.69 and 2 at 2.76 Å) and 2 Ba at 3.24 Å", "As3": "3 Zn (2 at 2.52 and 1 at 2.63 Å), 1 Zr at 2.77 Å and 2 Ba at 3.38 Å"}, "shortest_distances_of_other_pairs_Å": {"Zr–Zr": 3.79, "Ba–Zn": 3.85}, "lowest_mixture_of_other_formulas": [{"formula": "BaZn2As2", "space_group": "Pnma", "share_of_atoms": 0.417, "formation_energy_eV_per_atom": -0.846, "structure_is_from": "the Materials Project"}, {"formula": "ZrAs", "space_group": "P6_3/mmc", "share_of_atoms": 0.222, "formation_energy_eV_per_atom": -1.352, "structure_is_from": "the Materials Project"}, {"formula": "Ba3As4", "space_group": "Fdd2", "share_of_atoms": 0.194, "formation_energy_eV_per_atom": -1.213, "structure_is_by_analogy": true}, {"formula": "ZrAs2", "space_group": "Pnma", "share_of_atoms": 0.167, "formation_energy_eV_per_atom": -0.993, "structure_is_from": "the Materials Project"}], "energy_above_that_mixture_meV_per_atom": 92}, "structure": {"cell": {"a": 8.609, "b": 4.013, "c": 9.383, "beta": 111.94}, "sites": [["Ba", "2e", 0.2217, 0.25, 0.2498], ["Zr", "2e", 0.6789, 0.25, 0.1404], ["Zn", "2e", 0.0908, 0.25, 0.6], ["As", "2e", 0.1081, 0.25, 0.8679], ["As", "2e", 0.5285, 0.25, 0.8329], ["As", "2e", 0.7636, 0.25, 0.4552]], "relaxed_in": "r²SCAN+rVV10", "before_relaxation": {"source": "a calculated one from the Alexandria database", "space_group": "P2_1/m", "cell": {"a": 8.678, "b": 4.069, "c": 9.5, "beta": 113.01}, "sites": [["Ba", "2e", 0.2253, 0.25, 0.2501], ["Zr", "2e", 0.6806, 0.25, 0.1373], ["Zn", "2e", 0.0947, 0.25, 0.6004], ["As", "2e", 0.1059, 0.25, 0.867], ["As", "2e", 0.5234, 0.25, 0.8298], ["As", "2e", 0.758, 0.25, 0.4515]]}}, "notes_on_the_results": {"notes": ["Through its 7 As, Ba shares faces with 2 Ba, edges with 2 Ba, 4 Zr and 3 Zn, and corners with 6 Zr and 3 Zn. Through its 6 As, Zr shares edges with 4 Ba, 4 Zr and 2 Zn, and corners with 6 Ba and 1 Zn. Through its 4 As, Zn shares edges with 3 Ba, 2 Zr and 2 Zn, and corners with 3 Ba, 1 Zr and 2 Zn (Zn–As–Zn 106°).", "The formation energy is relative to bcc Ba, ω-Zr (lower in r²SCAN+rVV10 than its usual form), hcp Zn and grey As.", "No lower state came from starting with parallel spins."], "on_the_method": {"known_error": "On compounds with a large volume per atom in our tests, it missed measured formation enthalpies by 0.06 eV per atom and volumes by 1.7% on average. Its competing phases and elements may have used any of our builds. Put on one zero, their energies agreed within 0.13 meV per atom in nine of ten, but about one magnetic run in fifty ended in another state."}}, "run_times": {"relaxation_and_ground_state": ["The learned potential PET-MAD, first guess at the structure, which DFT may not use (12 atoms): 12 s on 4 vCPUs (AMD EPYC).", "r²SCAN+rVV10 single point (12 atoms, 36 k-points, spin-polarised): 29 s on 4 vCPUs (Intel Xeon).", "r²SCAN+rVV10 single point, 4 runs (12 atoms): from 7 s (120 k-points, spin-polarised, light settings) to 15 s (300 k-points) on 16 vCPUs, summing to 40 s.", "r²SCAN+rVV10 relaxation (12 atoms, 120 k-points, 7 steps): 22 s on 16 vCPUs (AMD EPYC).", "r²SCAN+rVV10 single point with band energies (12 atoms, 144 k-points, bands at 218 k-points): 15 s on 16 vCPUs (AMD EPYC).", "Together these used 23 vCPU-minutes."]}}